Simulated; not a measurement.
{"formula": "Ba3Si6O9N4", "space_group": "P3", "property": "second-order optical susceptibility", "method": {"name": "r²SCAN perturbation theory to third order, for the electrons at low frequency with the ions held", "program": "The DFT code for the response for the crystal's structure, with our own scripts for the figures over directions", "known_error": "In our tests on 17 crystals with gaps over 1.5 eV in r²SCAN, a main entry was typically 15% from the one measured with infrared light and at worst 3 times it, in NaNO₂, and small entries were far rougher."}, "notes": ["The response has local fields but no excitons, and keeps r²SCAN's own gap, which is about 5.1 eV on its k-mesh, though a mesh can miss the band edges.", "d is half of χ⁽²⁾, in Voigt's notation with x along a and z along c. Symmetry, and Kleinman's at low frequency, gives the entries that aren't listed, and all change sign in the inverted crystal.", "A powder's d is Kurtz and Perry's root mean square over orientations, which ignores phase matching. The largest d is a size, without its sign.", "Miller's ratio is the powder's d over the cube of the mean linear susceptibility.", "The remaining notes are on the crystal's structure and ground state.", "The gap in r²SCAN is typically 20 to 30% too narrow, by our tests."], "values": {"powder_d_pm_per_V": 0.33, "largest_d_with_pump_and_harmonic_polarised_alike_pm_per_V": 0.48, "light_polarised_for_that_d": "at θ = 77° from z and φ = −42° from x", "d_pm_per_V": {"d22": -0.36, "d11": 0.27, "d31": -0.11, "d33": -0.06}, "refractive_indices_for_light_polarised": {"across c": 1.777, "along c": 1.757}, "miller_ratio_pm_per_V": 0.034}, "structure": {"cell": {"a": 7.256, "c": 6.796}, "sites": [["Ba", "1a", 0, 0, 0], ["Ba", "1b", "1/3", "2/3", 0.1277], ["Ba", "1c", "2/3", "1/3", 0.1891], ["Si", "3d", 0.0403, 0.7868, 0.4843], ["Si", "3d", 0.451, 0.0738, 0.6962], ["O", "3d", 0.0097, 0.7205, 0.257], ["O", "3d", 0.1188, 0.4107, 0.5447], ["O", "3d", 0.3924, 0.016, 0.9226], ["N", "1a", 0, 0, 0.5333], ["N", "3d", 0.4251, 0.2942, 0.6319]], "relaxed_in": "r²SCAN", "starting_structure": "a calculated one from the Materials Project"}, "ground_state": {"method": "r²SCAN", "program": "dft", "energy_above_hull_meV_per_atom": 0, "magnetic_order": "none"}, "notes_on_the_results": {"notes": ["The structure was relaxed with older ones."]}, "run_times": {"this_property": ["r²SCAN DFPT Raman tensors and χ⁽²⁾ with their ground state (22 atoms, 3×3×3 k-mesh, further k-points of its own for the field's response): 56 s on 16 vCPUs (Intel Xeon)."]}}